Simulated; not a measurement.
{"reaction": "WCl5(NH2) → WCl4(NH2) + Cl", "what": "Loss of Cl from amidopentachlorotungsten as a radical, in the gas", "ligands": {"NH2": "amido"}, "about": "Each species is calculated as one uncharged molecule in vacuum, in its lowest form found, whatever its form in a real solid, liquid or vapour. Molecules are chosen to fill series, and some have never been made.", "series": ["Loss of Cl from WCl5Z as a radical, in the gas", "Loss of Cl from WClₙ(NH2)₆₋ₙ as a radical, in the gas"], "method": {"program": "The DFT code, in Gaussian basis sets, with all electrons and scalar relativity (X2C).", "structures": "Shapes, conformers and spins were searched with the learned potential OrbMol-v2. The lowest few of each spin were then relaxed in PBE0-D3(BJ), which also gave the harmonic vibrations. That used x2c-TZVPPall on C and H, and the energies' basis on other atoms.", "energies": "Single points on those structures, each with a search for lower electronic states, in x2c-TZVPPall (quadruple zeta from K on) with added diffuse functions, and with no counterpoise correction. Open shells are unrestricted, and so is a singlet where that lowers it. Each species has the spin that is lowest in ωB97M-V, which is the main method. ωB97M(2) is a double hybrid. Its second-order term can fail badly for a partly filled d shell, above all in the first row.", "CCSD(T)": "On restricted Hartree–Fock orbitals, in x2c-TZVPPall, plus MP2's change on going to x2c-QZVPPall with added diffuse functions. Hf to Hg instead have cc-pwCVTZ-PP and cc-pwCVQZ-PP, with core potentials. The valence is correlated, with any shells just under it, and the rest is frozen. It isn't extrapolated to a complete basis.", "thermal_terms": "An ideal gas at 1 bar, of rigid rotors with PBE0-D3(BJ)'s unscaled harmonic vibrations. The entropy of modes under about 100 cm⁻¹ is damped by Grimme's formula. Only one conformer counts, so entropies and free energies of floppy molecules are rough. All the methods share these terms, and the spin–orbit shift.", "charges_and_bond_orders": "Intrinsic charges and spin populations come from the DFT code's own form of intrinsic atomic orbitals, and bond orders are Wiberg–Mayer indices in similar orbitals.", "spin_orbit_coupling": "Its shift is that of self-consistent two-component PBE0, in a triple-zeta basis with spin–orbit core potentials on heavy atoms. A light degenerate radical has its first-order lowering instead, and a free F, Cl or Br atom has its hydride's shift plus that lowering (an atom's from the DFT code's built-in PBE atom)."}, "check_against_measurements": "On 30 measured transition metals' bond enthalpies (nearly all to F, Cl or methyl, and none of them to Zr or Hf), ωB97M-V is off by a mean of 18 kJ/mol (4.8%), and passes the marks that were set beforehand. Its changes between like molecules are 23% off, and 47 of the 49 clear ones have the right sign. The other methods' mean errors are PBE0-D3(BJ) 3.7%, r²SCAN-D4 6.2%, ωB97M(2) 5.3%, CCSD(T) 3.8% on 25. CCSD(T)'s leaves out 1 case with a free Cu atom or opposed spins, withheld by a rule made after this check showed that such values can be far off.", "check_of_the_search": "Of 139 random reactions that were searched again, with 2.5 times the effort and other random starts, 0 of 263 species and 2 of 32 saddles came out over 4 kJ/mol lower. The largest fall in a barrier was 41 kJ/mol (13%). The reaction enthalpies moved by a mean of 0.1 kJ/mol (0.04%). That leaves out 1 whose repeat hadn't ended.", "products_less_reactants": {"enthalpy_at_298_K_kJ_per_mol": {"ωB97M-V": 166.7, "PBE0-D3(BJ)": 191.1, "r²SCAN-D4": 215.2, "ωB97M(2)": 189.4, "CCSD(T)": 183.4}, "agreement": "The 5 values agree on its sign. They span 49 kJ/mol, or 29% of ωB97M-V's.", "its_parts_kJ_per_mol": {"ωB97M-V electronic energy": 176.3, "spin–orbit shift": -8.0, "PBE0-D3(BJ) zero-point energy": -3.6, "heating to 298 K": 1.9}, "PBE0-D3(BJ)_entropy_at_298_K_J_per_mol_K": 141, "ωB97M-V_Gibbs_energy_at_1_bar_kJ_per_mol": {"298 K": 125, "500 K": 96, "700 K": 67}, "D3(BJ)_dispersion's_part_of_PBE0's_value_kJ_per_mol": 12.1}, "the_broken_bond_in_PBE0-D3(BJ)": {"ligand": "Cl", "distances_Å": {"W–Cl": 2.311}, "bond_order": 0.89, "relaxed_force_constant_N_per_m": 212, "ligand's_intrinsic_charge_e": -0.29, "ligand's_Bader_charge_e": -0.49, "electronic_energy_to_part_the_unrelaxed_fragments_kJ_per_mol": 290, "their_relaxation_afterwards_kJ_per_mol": {"the rest": -89, "the ligand": 0}}, "ceilings_on_the_rate": {"method": "A rough ceiling, as no path was searched: the equilibrium constant, times the rate at which the two products would rejoin if every collision of hard spheres 5 Å across did so, and at most kT/h. A barrier to rejoining, a change of spin or the need to line up makes the real rate lower, perhaps by powers of ten. It's the forward rate alone, in the high-pressure limit, so a small molecule at a reactor's pressure can be far slower, and a surface far faster. The rates aren't checked against measurements, and an error of 10 kJ/mol changes one 8-fold at 300 °C. The methods share their entropies, whose error can be tenfold too, and isn't in the spread.", "200 °C": {"log10_of_the_rate_per_s": {"ωB97M-V": -1.2, "PBE0-D3(BJ)": -3.9, "r²SCAN-D4": -6.5, "ωB97M(2)": -3.7, "CCSD(T)": -3.0}, "spread_across_methods_in_powers_of_ten": 5.4, "in_ωB97M-V": {"set_by": "the products' parting", "ΔH_kJ_per_mol": 166, "log10_of_the_prefactor_of_exp(−ΔH/RT)_per_s": 17.2}}, "300 °C": {"log10_of_the_rate_per_s": {"ωB97M-V": 2.0, "PBE0-D3(BJ)": -0.2, "r²SCAN-D4": -2.4, "ωB97M(2)": -0.1, "CCSD(T)": 0.5}, "spread_across_methods_in_powers_of_ten": 4.4, "in_ωB97M-V": {"set_by": "the products' parting", "ΔH_kJ_per_mol": 166, "log10_of_the_prefactor_of_exp(−ΔH/RT)_per_s": 17.1}}, "400 °C": {"log10_of_the_rate_per_s": {"ωB97M-V": 4.2, "PBE0-D3(BJ)": 2.3, "r²SCAN-D4": 0.5, "ωB97M(2)": 2.5, "CCSD(T)": 2.9}, "spread_across_methods_in_powers_of_ten": 3.8, "in_ωB97M-V": {"set_by": "the products' parting", "ΔH_kJ_per_mol": 166, "log10_of_the_prefactor_of_exp(−ΔH/RT)_per_s": 17.1}}}, "species": [{"species": "WCl5(NH2)", "name": "amidopentachlorotungsten", "formula": "H2Cl5NW", "spin": "singlet", "starts_relaxed": {"by the learned potential": 24, "by DFT, until clearly higher": 1}, "in_PBE0-D3(BJ)": {"bonds_to_the_centre": [{"ligand": "Cl", "count": 3, "distances_Å": {"W–Cl": 2.311}, "bond_order": 0.89, "relaxed_force_constant_N_per_m": 212, "ligand's_intrinsic_charge_e": -0.29}, {"ligand": "Cl", "count": 2, "distances_Å": {"W–Cl": 2.28}, "bond_order": 0.94, "relaxed_force_constant_N_per_m": 220, "ligand's_intrinsic_charge_e": -0.24}, {"ligand": "NH2", "count": 1, "distances_Å": {"W–N": 1.937}, "bond_order": 1.14, "relaxed_force_constant_N_per_m": 397, "ligand's_intrinsic_charge_e": -0.09}], "angles_degrees": {"Cl–W–Cl": [85, 91, 97, 166, 170], "Cl–W–N": [83, 95, 180]}, "centre's_charge_e": {"intrinsic": 1.42, "Bader": 2.65}, "dipole_moment_D": 3.44, "highest_filled_level_eV": -8.39, "orbital_gap_eV": 3.65, "zero_point_energy_kJ_per_mol": 87.7, "entropy_at_298_K_J_per_mol_K": 433, "strongest_harmonic_infrared_bands_[cm⁻¹,km/mol]": [[362, 155], [379, 135], [687, 160], [1552, 92], [3564, 94]], "atoms_Å": "W 0.000 0.000 0.000; Cl -1.569 -0.029 -1.697; Cl -1.600 -1.122 1.221; Cl -0.639 1.977 0.939; Cl 1.012 -1.972 -0.532; Cl 1.319 1.121 -1.521; N 1.320 0.022 1.418; H 1.400 0.761 2.101; H 2.011 -0.701 1.556"}}, {"species": "WCl4(NH2)", "name": "amidotetrachlorotungsten", "formula": "H2Cl4NW", "spin": "doublet", "⟨S²⟩_in_ωB97M-V": 0.755, "starts_relaxed": {"by the learned potential": 24, "by DFT, until clearly higher": 5}, "in_PBE0-D3(BJ)": {"bonds_to_the_centre": [{"ligand": "Cl", "count": 2, "distances_Å": {"W–Cl": 2.249}, "bond_order": 0.97, "relaxed_force_constant_N_per_m": 247, "ligand's_intrinsic_charge_e": -0.26}, {"ligand": "Cl", "count": 2, "distances_Å": {"W–Cl": 2.31}, "bond_order": 0.84, "relaxed_force_constant_N_per_m": 213, "ligand's_intrinsic_charge_e": -0.35}, {"ligand": "NH2", "count": 1, "distances_Å": {"W–N": 1.883}, "bond_order": 1.25, "relaxed_force_constant_N_per_m": 485, "ligand's_intrinsic_charge_e": -0.1}], "angles_degrees": {"Cl–W–Cl": [91, 129, 174], "Cl–W–N": [87, 115]}, "centre's_charge_e": {"intrinsic": 1.33, "Bader": 2.37}, "centre's_intrinsic_spin_population": 0.89, "dipole_moment_D": 2.26, "highest_filled_level_eV": -6.77, "orbital_gap_eV": 2.6, "zero_point_energy_kJ_per_mol": 84.0, "entropy_at_298_K_J_per_mol_K": 408, "strongest_harmonic_infrared_bands_[cm⁻¹,km/mol]": [[359, 150], [404, 139], [612, 133], [1541, 64], [3535, 59]], "atoms_Å": "W 0.000 0.000 0.000; Cl 0.719 0.584 -2.049; Cl 0.943 1.895 0.927; Cl -1.155 -1.805 -0.863; Cl 0.986 -1.305 1.544; N -1.672 0.709 0.497; H -2.545 0.233 0.311; H -1.772 1.596 0.971"}}, {"species": "Cl", "name": "chlorine atom", "formula": "Cl", "smiles": "[Cl]", "spin": "doublet", "⟨S²⟩_in_ωB97M-V": 0.752}], "run_times": ["search over shapes, conformers and spins, with the learned potential OrbMol-v2, 2 runs (8 to 9 atoms): 24 to 56 s each on 4 vCPUs (AMD EPYC).", "PBE0-D3(BJ) relaxations and vibrations, in the DFT code, 2 runs (8 to 9 atoms): 353 to 1,376 s each on 8 vCPUs (AMD EPYC).", "single points in four functionals, with PBE0's charges and bond orders, in the DFT code, 2 runs (8 to 9 atoms): 119 to 138 s each on 8 vCPUs (AMD EPYC).", "PBE0-D3(BJ) relaxations and vibrations, in the DFT code (1 atoms): 5 s on 4 vCPUs (Intel Xeon).", "single points in four functionals, with PBE0's charges and bond orders, in the DFT code (1 atoms): 7 s on 4 vCPUs (Intel Xeon).", "PBE0 single points without and with spin–orbit coupling, in the DFT code, 3 runs (2 to 9 atoms): 3 to 76 s each on 4 vCPUs (AMD EPYC).", "CCSD(T) in a triple-zeta basis, and MP2 in a quadruple-zeta one, in the DFT code, 2 runs (8 to 9 atoms): 274 to 707 s each on 16 vCPUs (AMD EPYC).", "CCSD(T) in a triple-zeta basis, and MP2 in a quadruple-zeta one, in the DFT code (1 atoms): 4 s on 4 vCPUs (AMD EPYC).", "PBE0-D3(BJ) single points of the two unrelaxed fragments, in the DFT code (8 atoms): 43 s on 4 vCPUs (AMD EPYC)."]}